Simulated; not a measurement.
{"formula": "La12Zn5Sn", "space_group": "Immm", "property": "Bader charges", "method": {"name": "r²SCAN, with Bader's analysis of the density", "program": "our DFT code", "known_error": "In our tests on over 100 crystals, our DFT code's and VASP's mean charges of an element differed by 0.01 e in the median, and by about 0.3 e at most, in perchlorates, where our DFT code's match a calculation with all the electrons."}, "notes": ["Sites are numbered by element in the order of the structure's list, and are given only where an element's atoms differ by 0.05 e or more.", "A Bader charge is not an oxidation state: in a salt it's usually smaller, and in an alloy it also counts how the atoms share the space.", "Our own script averages the atoms' charges, and gives any maximum of the density on a bond between two like atoms of a non-metal or metalloid to those atoms.", "Electrons between the atoms, as in an electride, count as an atom's unless the density has a maximum there.", "The values leave out spin–orbit coupling."], "values": {"mean_charges_e": {"La": 0.73, "Zn": -1.36, "Sn": -1.97}, "charges_of_unlike_sites_e": {"La1": 0.56, "La2": 0.74, "La3": 0.9, "Zn1": -1.47, "Zn2": -1.28, "Zn3": -1.39}, "mean_basin_volumes_Å3": {"La": 31.1, "Zn": 28.4, "Sn": 46.6}}, "structure": {"cell": {"a": 9.565, "b": 10.064, "c": 11.664}, "sites": [["La", "8l", 0, 0.1997, 0.2131], ["La", "8m", 0.2807, 0, 0.3182], ["La", "8n", 0.2874, 0.1882, 0], ["Zn", "2a", 0, 0, 0], ["Zn", "4g", 0, 0.3718, 0], ["Zn", "4j", 0.5, 0, 0.1228], ["Sn", "2c", 0.5, 0.5, 0]], "relaxed_in": "r²SCAN", "starting_structure": "a calculated one from the Alexandria database"}, "ground_state": {"method": "r²SCAN", "program": "our DFT code", "energy_above_hull_meV_per_atom": 52, "magnetic_order": "none"}, "run_times": {"this_property": ["Our DFT code, r²SCAN single point with Bader charges (18 atoms, 192 k-points): 49 s on 16 vCPUs (Intel Xeon)."]}}